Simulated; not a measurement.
{"formula": "SrRh2Sn2", "space_group": "P4/nmm", "property": "Mössbauer parameters", "of": {"nucleus": "119Sn"}, "method": {"name": "r²SCAN", "program": "dft", "known_error": "In our tests its isomer shifts missed 27 measured ones by 0.12 mm/s on average, and its splittings were typically a quarter off, and too large for tin(II)."}, "notes": ["The parameters are for atoms at rest. Velocities are for the γ ray of 23.87 keV. The splitting has the sign of eQVzz, for the excited level's tabulated quadrupole moment Q of −132 mb (Stone, IAEA, INDC(NDS)-0833, 2021). A site's number counts its element's sites in the structure's order.", "The isomer shift is against CaSnO₃ or SnO₂, from the density at the nucleus by a straight line that is fitted to the measured shifts of 27 sites. How well it ranks similar crystals hasn't been tested.", "Spin–orbit coupling is left out, which can move the gradients at and beside Sn. In our tests it moved some heavy elements' by next to nothing, and Bi's in Bi₂Se₃ by over half."], "values": {"sites": {"Sn1": {"isomer_shift_mm_per_s": 1.74, "quadrupole_splitting_mm_per_s": 0.75, "Vzz_1e21_V_per_m2": -9.05, "asymmetry": 0, "Vzz_axis": "along c"}, "Sn2": {"isomer_shift_mm_per_s": 1.72, "quadrupole_splitting_mm_per_s": 0.59, "Vzz_1e21_V_per_m2": -7.15, "asymmetry": 0, "Vzz_axis": "along c (towards a neighbouring Rh)"}}, "mean_isomer_shift_mm_per_s": 1.73}, "structure": {"origin_choice": 2, "cell": {"a": 4.538, "c": 10.761}, "sites": [["Sr", "2c", 0.25, 0.25, 0.2449], ["Rh", "2a", 0.75, 0.25, 0], ["Rh", "2c", 0.25, 0.25, 0.6299], ["Sn", "2b", 0.75, 0.25, 0.5], ["Sn", "2c", 0.25, 0.25, 0.8752]], "relaxed_in": "r²SCAN", "starting_structure": "a calculated one from the Open Quantum Materials Database"}, "ground_state": {"method": "r²SCAN", "program": "dft", "energy_above_hull_meV_per_atom": 0, "magnetic_order": "none"}, "notes_on_the_results": {"notes": ["By Löwdin's projections, Sn1's valence shell holds 1.32 s and 2.62 p electrons, of which the p orbital along the axis of Vzz holds 0.98 electrons, and the two across it 0.82 each on average; Sn2's valence shell holds 1.31 s and 2.73 p electrons, of which the p orbital along the axis of Vzz holds 0.95 electrons, and the two across it 0.89 each on average. These counts move charge from anions to cations, so they compare only between sites with like neighbours, and to about 0.03 electron. In our tests an imbalance of under 0.2 electron followed the gradient poorly. In a few test crystals an s electron was worth about +3.6 mm/s of shift, and a p electron −0.4."]}, "run_times": {"this_property": ["r²SCAN single point with electric field gradients (10 atoms, 1,800 k-points): 17 s on 16 vCPUs (AMD EPYC).", "r²SCAN single point with electric field gradients (10 atoms, 784 k-points): 23 s on 4 vCPUs (AMD EPYC).", "r²SCAN single point (10 atoms, 384 k-points): 29 s on 4 vCPUs (AMD EPYC).", "Together these used 8.0 vCPU-minutes."]}}